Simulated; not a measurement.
{"material": "amorphous SiO₂/largely crystalline HfO₂ with an oxide layer of 75% Ce and 25% Al", "family": "dipole layers between amorphous silica and largely crystalline hafnia", "design": {"dopant": "Al", "codopant": "Ce", "share": 75}, "added_cations_1e14_per_cm2": {"Al": 1.81, "Ce": 5.44}, "method": "Learned potentials made this structure. NEP89 quenched the two films, and PET-MAD relaxed them, and then, with every mass set to 25 u, melted the middle of the stack at 5000 K, held it at 3200 K for 4.5 ps, cooled it to 1400 K in 9 ps and then to 100 K, and relaxed it. r²SCAN at 500 eV (PAW, Γ point, dipole correction) then relaxed it for up to 12 steps, towards 0.12 eV/Å. Atoms tagged 0 stayed where the potentials put them, and those tagged 2 moved as one body. The undoped stacks' and crystalline oxides' values were calculated beforehand in the DFT code, with the same PAW files. A threshold shift is the vacuum step of a blank, which is the same stack with a layer of HfO₂, less this stack's.", "check_against_measurements": "This method missed its check: for six elements, differences between mean shifts were 0.32 V off, where 0.25 was allowed and predicting no change gives 0.44. That supports a large change's direction, and not its size. The other quantities are unchecked. Measured with Al alone, in other stacks: +40 mV for each 10¹⁴/cm² (Suarez-Segovia et al., IEEE Electron Device Letters), and +0.12 V for 0.56 nm of its oxide (Zheng et al., IEEE Transactions on Electron Devices, 2022). No measured shift was compared for Ce.", "limits": "There is no silicon channel, gate metal or fixed charge, and the layer was put at the interface by hand. The potentials have no explicit long-range electrostatics. PET-MAD's energies favour large dipoles more than r²SCAN's do, so it probably exaggerates differences between layers. The slab's free faces can set its gap. The melt's height is fixed by an assumed volume for each oxide, which the added thickness mostly repeats.", "note": "This is one small glass. Its step scatters from glass to glass by 0.6 to 1.2 V, depending on the layer, so only the mean of many is a prediction. A state's shares are as the DFT code divides it among the atoms, and another division would give other shares.", "zero_of_the_shifts": "The blank only adds HfO₂ to HfO₂, which should shift nothing, yet its vacuum step lies 0.26 ± 0.05 V from that of the stack with no layer, for an unknown cause. So the zero of these shifts is unsure by about that much, and those from the blank were mostly more negative than the measured ones.", "threshold_shift_of_all_cells_V": {"mean": -0.369, "standard_error": 0.062, "cells": 121, "mean_from_the_stack_with_no_layer": -0.102}, "r2SCAN": {"vacuum_step_hafnia_less_silica_eV": -1.0, "slab_gap_eV": 1.831, "highest_filled_state_shares": {"O": 0.93, "Si": 0.02, "Hf": 0.0, "Al": 0.0, "Ce": 0.05}, "lowest_empty_state_shares": {"O": 0.03, "Si": 0.0, "Hf": 0.0, "Al": 0.0, "Ce": 0.96}, "threshold_shift_V": 0.116, "largest_force_left_eV_per_angstrom": 0.1, "dopants": {"Al": {"effective_coordination_number": 4.32, "oxygen_bond_angstrom": 1.803, "share_of_its_oxygens_on_Si": 0.0, "share_of_its_oxygens_on_Hf": 0.62}, "Ce": {"effective_coordination_number": 4.61, "oxygen_bond_angstrom": 2.221, "share_of_its_oxygens_on_Si": 0.16, "share_of_its_oxygens_on_Hf": 0.47}}, "Si_O_Si_bridges": 46, "oxygens_on_one_Si": 4, "O_O_bonds": 0}, "structure_from_the_learned_potentials": {"cell_angstrom": [10.5, 10.5, 29.0], "elements": "O Si O O O O Si O O O Si O O Si O O Si Si Si O O Si O O O Si Si O Si O O O Si O O Si Si O O Si O Si O Si O O O O Si Si O O Si O O Si O O Si O O O O O O O Si O O O Si O O O Hf O O O O O Hf O O Hf O O Hf O O O Hf O O O Hf O O O Hf O Hf O O O O O O O O O O O Hf O O Hf Hf Hf O O Hf O O Hf Hf Hf Hf Hf Hf Hf O O O Hf Hf Hf O O O O O O Hf O O O Al O Ce Ce O Ce O O O O O O Ce O Ce O Al O O O Ce", "tags": "01001000101100110111010010110011010010011000100000010010000101110110111111221222111211221221211221211122211212222211212222212122211111112111121211111111111111111111111", "positions_angstrom": [[7.891, 5.193, 6.261], [9.361, 1.739, 10.288], [6.822, 0.282, 7.991], [1.609, 0.13, 7.942], [1.765, 1.681, 10.238], [0.536, 1.276, 5.82], [8.693, 3.921, 6.925], [8.406, 7.182, 7.962], [2.787, 9.171, 11.56], [0.491, 7.145, 7.855], [9.162, 4.607, 10.007], [7.804, 1.803, 9.815], [2.058, 3.404, 5.311], [9.74, 7.282, 8.901], [9.939, 6.03, 9.959], [6.917, 8.749, 9.864], [4.563, 2.6, 8.2], [1.749, 8.307, 12.53], [2.688, 5.587, 11.59], [7.734, 4.853, 10.618], [5.439, 8.671, 7.694], [9.576, 9.33, 11.31], [3.94, 5.146, 5.172], [1.858, 6.798, 5.582], [2.807, 5.739, 9.956], [4.308, 0.776, 5.871], [6.229, 5.307, 10.841], [0.282, 8.947, 12.284], [6.03, 9.64, 8.845], [7.02, 7.79, 5.788], [5.726, 4.181, 11.882], [3.659, 1.793, 12.073], [7.302, 1.797, 8.257], [9.758, 8.632, 9.826], [4.41, 7.724, 5.427], [0.564, 7.515, 6.258], [6.788, 8.314, 11.443], [9.622, 7.086, 5.63], [4.414, 2.258, 5.122], [2.906, 2.627, 10.932], [9.528, 0.467, 11.264], [1.221, 1.483, 8.744], [6.127, 2.892, 8.298], [3.434, 6.524, 5.908], [3.961, 5.914, 12.513], [3.928, 3.719, 7.245], [5.436, 10.142, 5.514], [4.317, 1.161, 7.463], [8.194, 6.815, 6.382], [3.628, 3.622, 5.656], [8.135, 2.38, 6.973], [1.618, 6.738, 12.078], [0.884, 2.815, 6.24], [3.536, 6.479, 7.518], [10.113, 1.384, 8.905], [1.424, 10.497, 6.32], [8.848, 4.271, 8.486], [2.868, 0.084, 5.583], [5.616, 8.594, 6.078], [9.784, 3.268, 10.74], [0.703, 9.109, 6.001], [6.494, 6.728, 11.668], [2.291, 3.983, 11.603], [4.826, 10.265, 9.813], [10.112, 3.799, 6.152], [3.945, 2.812, 9.673], [3.984, 6.406, 9.097], [1.507, 2.741, 7.757], [5.383, 5.604, 9.472], [8.206, 8.791, 12.035], [4.198, 9.102, 10.82], [4.183, 7.846, 9.814], [6.605, 8.548, 19.959], [1.189, 8.866, 18.001], [10.061, 0.539, 22.348], [8.313, 9.923, 22.061], [10.074, 0.822, 20.214], [6.561, 9.601, 23.873], [8.312, 7.2, 21.869], [8.308, 1.95, 21.862], [1.158, 9.43, 15.694], [7.803, 6.267, 17.946], [9.892, 4.474, 16.962], [4.81, 8.454, 23.45], [10.009, 5.967, 19.98], [4.845, 0.832, 18.219], [1.309, 8.456, 23.454], [1.309, 4.677, 22.064], [3.01, 8.565, 19.857], [4.81, 9.924, 22.058], [8.31, 3.201, 23.448], [9.972, 3.322, 19.549], [8.311, 4.675, 22.062], [1.414, 6.014, 18.29], [8.28, 7.325, 19.653], [3.061, 1.908, 23.817], [3.065, 7.16, 23.826], [10.038, 8.528, 19.965], [6.56, 5.788, 22.352], [3.061, 0.814, 20.147], [10.007, 10.048, 18.539], [5.729, 3.21, 14.457], [4.808, 4.676, 22.062], [6.557, 7.16, 23.821], [6.559, 1.909, 23.815], [6.619, 7.916, 14.422], [1.519, 3.528, 18.132], [4.806, 7.201, 21.866], [3.071, 6.078, 20.276], [4.808, 1.95, 21.862], [10.056, 1.907, 23.82], [1.31, 9.925, 22.061], [3.06, 0.539, 22.346], [1.307, 7.203, 21.871], [8.257, 0.944, 18.256], [8.314, 2.177, 19.81], [8.312, 8.453, 23.452], [3.083, 4.784, 18.708], [3.059, 9.602, 23.874], [1.306, 1.952, 21.864], [4.809, 3.201, 23.447], [10.062, 9.6, 23.877], [10.057, 7.158, 23.83], [1.259, 7.459, 19.681], [10.06, 5.791, 22.355], [1.35, 2.198, 19.746], [1.308, 3.203, 23.45], [6.562, 0.538, 22.346], [3.059, 5.791, 22.354], [6.556, 10.009, 18.487], [8.354, 8.814, 18.131], [6.666, 3.343, 19.792], [6.537, 0.806, 20.215], [6.349, 4.836, 18.417], [4.823, 7.466, 19.747], [4.81, 2.179, 19.722], [6.559, 4.349, 23.875], [6.546, 6.019, 20.213], [6.657, 9.918, 16.385], [10.039, 10.474, 16.525], [4.862, 8.822, 18.177], [10.059, 4.348, 23.878], [3.131, 10.008, 18.411], [3.058, 4.349, 23.877], [3.058, 9.66, 16.398], [1.346, 0.9, 15.064], [8.442, 4.265, 16.049], [7.372, 1.355, 13.515], [5.695, 1.987, 12.609], [4.819, 8.996, 15.119], [5.398, 9.031, 11.976], [8.21, 7.706, 15.885], [5.131, 0.468, 14.454], [8.912, 2.654, 15.362], [2.169, 8.616, 14.059], [4.706, 6.084, 18.265], [1.312, 0.9, 18.208], [10.145, 8.013, 15.473], [5.606, 5.623, 14.007], [3.052, 3.348, 20.156], [6.816, 1.591, 15.594], [7.126, 3.613, 17.021], [0.058, 4.779, 18.544], [7.782, 5.589, 15.103], [4.654, 3.581, 18.215], [4.495, 6.713, 15.235], [0.297, 2.094, 16.267]]}, "structure_after_r2SCAN": {"cell_angstrom": [10.5, 10.5, 29.0], "elements": "O Si O O O O Si O O O Si O O Si O O Si Si Si O O Si O O O Si Si O Si O O O Si O O Si Si O O Si O Si O Si O O O O Si Si O O Si O O Si O O Si O O O O O O O Si O O O Si O O O Hf O O O O O Hf O O Hf O O Hf O O O Hf O O O Hf O O O Hf O Hf O O O O O O O O O O O Hf O O Hf Hf Hf O O Hf O O Hf Hf Hf Hf Hf Hf Hf O O O Hf Hf Hf O O O O O O Hf O O O Al O Ce Ce O Ce O O O O O O Ce O Ce O Al O O O Ce", "tags": "01001000101100110111010010110011010010011000100000010010000101110110111111221222111211221221211221211122211212222211212222212122211111112111121211111111111111111111111", "positions_angstrom": [[7.891, 5.193, 6.261], [9.363, 1.737, 10.28], [6.822, 0.282, 7.991], [1.609, 0.13, 7.942], [1.744, 1.674, 10.238], [0.536, 1.276, 5.82], [8.693, 3.921, 6.925], [8.406, 7.182, 7.962], [2.728, 9.141, 11.436], [0.491, 7.145, 7.855], [9.157, 4.593, 10.009], [7.803, 1.811, 9.814], [2.058, 3.404, 5.311], [9.74, 7.282, 8.901], [9.891, 6.037, 9.97], [6.915, 8.776, 9.879], [4.563, 2.6, 8.2], [1.713, 8.245, 12.392], [2.655, 5.577, 11.504], [7.718, 4.743, 10.635], [5.439, 8.671, 7.694], [9.547, 9.327, 11.291], [3.94, 5.146, 5.172], [1.858, 6.798, 5.582], [2.825, 5.666, 9.876], [4.308, 0.776, 5.871], [6.223, 5.277, 10.742], [0.261, 8.942, 12.257], [6.03, 9.64, 8.845], [7.02, 7.79, 5.788], [5.593, 4.188, 11.743], [3.592, 1.774, 12.084], [7.302, 1.797, 8.257], [9.747, 8.64, 9.808], [4.41, 7.724, 5.427], [0.564, 7.515, 6.258], [6.764, 8.286, 11.446], [9.622, 7.086, 5.63], [4.414, 2.258, 5.122], [2.883, 2.612, 10.929], [9.513, 0.459, 11.249], [1.221, 1.483, 8.744], [6.127, 2.892, 8.298], [3.434, 6.524, 5.908], [3.9, 6.006, 12.408], [3.928, 3.719, 7.245], [5.436, 10.142, 5.514], [4.317, 1.161, 7.463], [8.194, 6.815, 6.382], [3.628, 3.622, 5.656], [8.135, 2.38, 6.973], [1.526, 6.7, 11.902], [0.884, 2.815, 6.24], [3.536, 6.479, 7.518], [10.108, 1.384, 8.894], [1.424, 10.497, 6.32], [8.848, 4.271, 8.486], [2.868, 0.084, 5.583], [5.616, 8.594, 6.078], [9.805, 3.259, 10.731], [0.703, 9.109, 6.001], [6.495, 6.693, 11.558], [2.27, 3.978, 11.582], [4.806, 10.249, 9.798], [10.112, 3.799, 6.152], [3.951, 2.772, 9.684], [4.005, 6.371, 9.061], [1.507, 2.741, 7.757], [5.422, 5.584, 9.356], [8.19, 8.77, 12.026], [4.171, 9.066, 10.768], [4.199, 7.8, 9.791], [6.508, 8.33, 19.657], [1.085, 8.675, 17.671], [9.955, 0.314, 22.026], [8.208, 9.698, 21.739], [9.958, 0.621, 19.885], [6.456, 9.376, 23.551], [8.206, 6.974, 21.547], [8.203, 1.724, 21.54], [1.072, 9.276, 15.464], [7.72, 6.063, 17.652], [9.861, 4.337, 16.624], [4.704, 8.228, 23.128], [9.918, 5.75, 19.663], [4.765, 0.63, 17.913], [1.204, 8.23, 23.132], [1.204, 4.451, 21.742], [2.896, 8.36, 19.554], [4.704, 9.699, 21.736], [8.204, 2.975, 23.126], [9.863, 3.111, 19.185], [8.205, 4.449, 21.739], [1.331, 5.82, 17.982], [8.19, 7.121, 19.35], [2.956, 1.683, 23.495], [2.959, 6.934, 23.504], [9.947, 8.326, 19.648], [6.455, 5.563, 22.03], [2.961, 0.616, 19.83], [9.9, 9.858, 18.222], [5.772, 3.142, 14.246], [4.702, 4.45, 21.74], [6.451, 6.935, 23.499], [6.454, 1.683, 23.493], [6.558, 7.772, 14.129], [1.43, 3.327, 17.814], [4.701, 6.975, 21.544], [2.977, 5.869, 19.954], [4.702, 1.724, 21.539], [9.951, 1.682, 23.498], [1.204, 9.7, 21.739], [2.954, 0.314, 22.024], [1.201, 6.977, 21.549], [8.121, 0.746, 17.93], [8.208, 1.97, 19.492], [8.206, 8.227, 23.13], [2.997, 4.576, 18.394], [2.953, 9.376, 23.552], [1.201, 1.727, 21.542], [4.703, 2.975, 23.125], [9.956, 9.374, 23.555], [9.952, 6.932, 23.508], [1.163, 7.253, 19.374], [9.954, 5.565, 22.033], [1.249, 1.996, 19.43], [1.203, 2.977, 23.128], [6.456, 0.312, 22.024], [2.953, 5.565, 22.032], [6.455, 9.789, 18.208], [8.261, 8.612, 17.832], [6.563, 3.136, 19.508], [6.441, 0.592, 19.9], [6.262, 4.64, 18.147], [4.711, 7.255, 19.439], [4.721, 1.977, 19.413], [6.454, 4.123, 23.553], [6.449, 5.808, 19.902], [6.569, 9.691, 16.102], [9.918, 10.328, 16.213], [4.754, 8.622, 17.89], [9.954, 4.122, 23.555], [3.041, 9.821, 18.135], [2.952, 4.123, 23.555], [2.98, 9.565, 16.133], [1.275, 0.728, 14.777], [8.379, 4.128, 15.78], [7.338, 1.192, 13.308], [5.682, 1.948, 12.43], [4.722, 8.914, 14.869], [5.344, 8.978, 11.951], [8.141, 7.583, 15.591], [5.079, 0.456, 14.31], [8.868, 2.532, 15.074], [2.198, 8.457, 13.908], [4.621, 5.877, 17.964], [1.21, 0.702, 17.898], [10.087, 7.855, 15.163], [5.571, 5.533, 13.856], [2.956, 3.143, 19.834], [6.8, 1.418, 15.385], [7.114, 3.426, 16.783], [-0.026, 4.589, 18.23], [7.712, 5.463, 14.86], [4.578, 3.372, 17.899], [4.505, 6.66, 15.133], [0.245, 1.974, 15.936]]}, "run_times": ["melt and quench of 2 cells with the learned potential PET-MAD, 64 runs (167 atoms): 2,063 to 5,557 s each on 4 vCPUs (AMD EPYC, Intel Xeon).", "r²SCAN relaxation, 128 runs (167 atoms): 404 to 10,695 s each on 16 vCPUs (AMD EPYC, Intel Xeon).", "HSE06 single point, 3 runs (167 atoms): 471 to 1,102 s each on 16 vCPUs (AMD EPYC, Intel Xeon)."]}